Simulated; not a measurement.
{"step": "O–H → H on another O, sought towards the channel's middle, in a cell of charge +1", "site": "one of the stack's own O atoms", "place": "5.0 Å into the amorphous Al₂O₃ from interface 1, β-Ga₂O₃(-201) under amorphous Al₂O₃", "stack": "amorphous Al₂O₃ on β-Ga₂O₃(-201)", "series": ["a proton's hop in amorphous Al₂O₃, towards the channel's middle, in a stack of amorphous Al₂O₃ on β-Ga₂O₃(-201), by its depth at interface 1, β-Ga₂O₃(-201) under amorphous Al₂O₃"], "model": "The clean cell has 270 atoms and is 10.6 × 10.6 Å in the plane. It repeats 14 Å of β-Ga₂O₃ and 11 Å of amorphous Al₂O₃, with no vacuum. The periodic stack has 14 Å of β-Ga₂O₃(-201), at its own lattice, and 11 Å of amorphous Al₂O₃, with two abrupt interfaces and no hydrogen. The glass was melted and quenched between the crystal's faces, with springs to keep the crystal whole, on the learned potential NEP89, and then annealed on the learned potential PET-MAD, while a restraint kept the layers from polarising along the normal. This one was chosen from 8 that r²SCAN relaxed, by their energies, gaps, built-in fields and odd coordinations. r²SCAN aged it by keeping whichever of 350 local disturbances lowered it, and relaxed its atoms and its period. It keeps a mean in-plane tension of 4 GPa, the interfaces' own included. It is one model of many possible local structures. The Al₂O₃ has partly ordered, following the crystal, with its O in five planes, so it is no true glass, though its band edges are taken as the glass's.", "method": "Plane-wave PAW DFT in our DFT code, with waves that fade out about a cutoff of 510 eV and end at 561, the one k-point (¼, ¼, ¼) and 0.01 eV of Gaussian smearing. A model of springs sketched routes for this step, with its possible partners and the sides from which they meet. A learned potential followed those, and proposed 2 routes. The meta-GGA r²SCAN took a single point at each one's top, and relaxed the ends of each, with all atoms free in a fixed lattice. It ran a climbing-image nudged elastic band of five inner images on 1 of them. The screened hybrid HSE06 then relaxed that route's ends and band again. The values in the double range-separated hybrid HISS are single points on HSE06's structures. A charge's periodic images are removed by this study's own solution of Komsa and Pasquarello's model for layered dielectrics. A band edge is the bulk's in the same functional, lined up by the potential in its layer. Every functional's start, top and end were solved with a search for lower electronic states. This is one step at one site of one model, and another mechanism can be lower. The energies have no vibrations, tunnelling or temperature.", "known_errors": "Against 10 measured activation energies of H₂'s reaction with dangling bonds and of the H's loss, with zero-point terms, HSE06 was 0.35 eV off on average (16% of their size). That missed our marks, but beat predicting no change between like cases. The others' mean misses were: HISS 0.36 eV (17%), r²SCAN 0.39 eV (18%). At the Si and Ge of a channel, its barriers counted from H₂ in the gas were on average 0.33 eV too low (21%), and its energies to free an H atom 0.48 eV too high (18%). Some of the measured barriers count from H₂ dissolved in the oxide, which could move that first error by 0.1 eV (6%) either way. Those are all in Si, SiGe, SiC or SiO₂, and no other material's, passivant's or step's energy was checked. In 162 cases drawn at random, a wider search from another seed found a top over 0.1 eV lower in r²SCAN for 11, by up to 1.05 eV (65% of its barrier). In 124 cases, VASP's r²SCAN barrier on the same structures differed by 0.01 eV on average (0.9%).", "notes": ["In r²SCAN another route's end, with the products placed otherwise, lies 0.13 eV under this one's, so the barrier from there is that much higher."], "conventions": "The reaction energy is the end's less the start's. Each is this route's own local minimum, with the reactants or the products side by side, and their lowest form can lie well under it. Atoms keep their numbers in the clean stack, but for added ones and the site's own H, which follow those, and z runs across the layers. Each near atom is given in one periodic image, so a bond may cross the cell's edge. An IAO charge is an atom's charge in our DFT code's intrinsic atomic orbitals. This thin cell's gap is wider than the bulk's, so it can hold a carrier on atoms that it would leave in a thick layer.", "bonds_in_HSE06": {"broken": ["Al152–O211", "O270–H271"], "formed": ["Al162–O270", "O211–H271"]}, "barrier_eV": {"HSE06": 0.98, "HISS": 0.98, "r²SCAN": 1.02}, "reverse_barrier_eV": {"HSE06": 0.59, "HISS": 0.63, "r²SCAN": 0.6}, "reaction_energy_eV": {"HSE06": 0.39, "HISS": 0.36, "r²SCAN": 0.42}, "agreement_of_the_functionals": {"spread_of_the_barrier": "0.04 eV, or 4% of HSE06's barrier", "all_give_the_reaction_energy_one_sign": true}, "paths": {"HSE06": {"distance_along_it_angstrom": [0.0, 0.81, 1.81, 2.63, 3.15, 3.88, 4.38], "uncorrected_energy_eV": [0.0, 0.27, 0.73, 1.01, 0.83, 0.48, 0.4], "lengths_angstrom": {"Al152–O211": [1.99, 2.0, 2.18, 2.73, 2.67, 2.55, 2.43], "Al162–O270": [2.32, 2.69, 2.76, 2.44, 2.2, 1.97, 1.92], "O211–H271": [3.54, 2.94, 2.02, 1.2, 1.0, 0.97, 0.97], "O270–H271": [0.97, 0.96, 0.97, 1.22, 1.62, 2.21, 2.5]}}, "r²SCAN": {"distance_along_it_angstrom": [0.0, 0.91, 1.73, 2.61, 3.14, 3.69, 4.29], "uncorrected_energy_eV": [0.0, 0.34, 0.73, 1.04, 0.85, 0.57, 0.44], "lengths_angstrom": {"Al152–O211": [1.99, 2.0, 2.13, 2.69, 2.64, 2.55, 2.4], "Al162–O270": [2.29, 2.74, 2.77, 2.42, 2.18, 2.0, 1.93], "O211–H271": [3.52, 2.81, 2.08, 1.21, 1.0, 0.97, 0.97], "O270–H271": [0.97, 0.97, 0.97, 1.23, 1.66, 2.09, 2.49]}}}, "hydrogen's_vibrations_in_r²SCAN": {"moving_atoms_with_all_others_held": ["H271"], "harmonic_modes_per_cm": {"start": [679, 859, 3549], "top": ["401i", 1113, 1790], "end": [766, 1122, 3462]}, "zero_point_energy_to_add_eV": {"barrier": {"H": -0.135, "D": -0.096}, "reverse_barrier": {"H": -0.152, "D": -0.107}, "reaction_energy": {"H": 0.016, "D": 0.012}}}, "rates": {"about": "Estimates as (kT/h) exp(−barrier/kT), with any zero-point term above, and with no entropy or tunnelling. They are for atoms that already lie as at that end, so the supply of a reactant isn't in them. A barrier under 0.15 eV has none, nor has a path with no top between its ends, or an end that is held or that lies over a dip. The isotope ratio is from the harmonic partition functions of the modes above. An error of 0.1 eV is a factor of 18 at 125 °C, and of 6 at 400 °C.", "forward at 125 °C": {"log10_per_second": {"HSE06": 2.2, "HISS": 2.2, "r²SCAN": 1.7}, "spread_in_decades": 0.5, "rate_over_that_with_D_for_every_moving_H": 3.6}, "forward at 400 °C": {"log10_per_second": {"HSE06": 6.8, "HISS": 6.8, "r²SCAN": 6.5}, "spread_in_decades": 0.3, "rate_over_that_with_D_for_every_moving_H": 2.3}, "reverse at 125 °C": {"log10_per_second": {"HSE06": 7.4, "HISS": 6.9, "r²SCAN": 7.2}, "spread_in_decades": 0.5, "rate_over_that_with_D_for_every_moving_H": 3.9}, "reverse at 400 °C": {"log10_per_second": {"HSE06": 9.9, "HISS": 9.6, "r²SCAN": 9.8}, "spread_in_decades": 0.3, "rate_over_that_with_D_for_every_moving_H": 2.4}}, "electrons_in_HSE06": {"gap of β-Ga₂O₃, eV": 4.19, "start": {"iao_charges": {"H271": 0.41, "O211": -0.87, "O270": -0.74}}, "top": {"iao_charges": {"H271": 0.36, "O211": -0.84, "O270": -0.85}}, "end": {"iao_charges": {"H271": 0.38, "O211": -0.72, "O270": -0.9}}}, "ends_in_HSE06": {"start": [{"atom": "H271", "bonds_angstrom": {"O270": 0.968}}, {"atom": "O211", "bonds_angstrom": {"Al162": 1.796, "Al181": 1.939, "Al152": 1.989}, "bond_angles_degrees": [105.0, 120.6, 128.8]}, {"atom": "O270", "bonds_angstrom": {"H271": 0.968, "Al166": 1.848, "Al163": 1.949}, "bond_angles_degrees": [99.7, 113.1, 116.4]}], "end": [{"atom": "H271", "bonds_angstrom": {"O211": 0.969}}, {"atom": "O211", "bonds_angstrom": {"H271": 0.969, "Al162": 1.932, "Al181": 1.939}, "bond_angles_degrees": [93.6, 99.0, 135.3]}, {"atom": "O270", "bonds_angstrom": {"Al166": 1.768, "Al163": 1.812, "Al162": 1.923}, "bond_angles_degrees": [96.2, 101.1, 138.1]}]}, "near_atoms_in_HSE06_angstrom": {"start": {"H271": [-0.3, 0.72, 1.86], "O211": [-0.63, -1.14, -1.13], "O270": [-0.02, 0.85, 0.94], "Al162": [-1.78, -0.07, -0.26], "Al166": [1.81, 0.74, 0.71], "Al181": [1.04, -0.67, -2.0], "O250": [1.82, 0.82, -1.01], "Al163": [-0.35, 2.61, 0.17], "O231": [-1.56, 1.75, -0.77], "O230": [-1.99, -1.45, 0.94], "Al175": [-0.79, -2.85, 0.61], "O205": [2.52, -0.51, 1.67], "O210": [2.11, -2.01, -1.06], "O253": [-0.05, 0.47, -3.12], "O248": [0.54, -2.67, 1.7], "O202": [2.16, 2.37, 1.37], "O261": [-0.19, -3.77, -0.95], "O233": [0.5, -2.41, -3.0], "O260": [-1.09, 3.4, 1.54], "Al152": [-1.28, -2.76, -2.1], "O259": [-2.73, 0.35, 2.78], "O258": [0.62, 1.84, 3.6], "O255": [-2.31, -1.64, -3.17], "Al170": [-0.61, 3.15, 3.24]}, "top, those over 0.1 Å from the start": {"H271": [0.0, 0.0, 0.0], "O211": [-0.38, -0.74, -0.86], "O270": [0.12, 0.89, 0.82], "Al162": [-1.9, 0.0, -0.21], "Al166": [1.88, 0.81, 0.72], "Al181": [1.12, -0.58, -1.98], "O250": [1.97, 0.85, -1.03], "O231": [-1.68, 1.8, -0.69], "O202": [2.26, 2.41, 1.4], "O261": [-0.24, -3.62, -0.91], "Al152": [-1.35, -2.94, -2.16]}, "end, those over 0.1 Å from the start": {"H271": [0.1, -1.32, -0.28], "O211": [-0.4, -0.92, -1.01], "O270": [-0.1, 0.91, 0.85], "Al162": [-1.65, 0.14, 0.01], "Al166": [1.66, 0.76, 0.74], "Al181": [1.19, -0.54, -2.05], "O250": [1.94, 0.84, -1.0], "O231": [-1.64, 1.88, -0.75], "Al175": [-0.92, -2.99, 0.72], "O261": [-0.27, -3.67, -0.89], "Al152": [-1.32, -2.87, -2.13]}}, "run_times": ["r²SCAN relaxation in our DFT code (270 atoms): 60 s on 16 vCPUs (AMD EPYC).", "r²SCAN single point with a search for lower states in our DFT code, 4 runs (270 to 271 atoms): 108 to 157 s each on 16 vCPUs (AMD EPYC, Intel Xeon).", "sketches of the reaction's routes from a model of springs: 4 s on 2 vCPUs (AMD EPYC).", "searches for saddles and their ends with a learned potential, and not DFT (271 atoms): 53 s on one shared H100.", "r²SCAN single point in our DFT code, 2 runs (271 atoms): 57 to 82 s each on 16 vCPUs (Intel Xeon).", "r²SCAN relaxation of a reaction's end in our DFT code, 4 runs (271 atoms): 91 to 154 s each on 16 vCPUs (Intel Xeon).", "r²SCAN elastic band in our DFT code (271 atoms): 729 s on 16 vCPUs (Intel Xeon).", "HSE06 relaxation in our DFT code (270 atoms): 278 s on 16 vCPUs (AMD EPYC).", "HSE06 single point with a search for lower states in our DFT code (270 atoms): 558 s on 32 vCPUs (AMD EPYC).", "HSE06 relaxation of a reaction's end in our DFT code, 2 runs (271 atoms): 15 to 17 s each on one H200.", "HSE06 elastic band in our DFT code (271 atoms): 68 s on one H200.", "HSE06 single point with a search for lower states in our DFT code, 3 runs (271 atoms): 33 to 36 s each on one H200.", "HISS single point with a search for lower states in our DFT code, 3 runs (271 atoms): 47 to 56 s each on one H200.", "HISS single point with a search for lower states in our DFT code (270 atoms): 734 s on 32 vCPUs (AMD EPYC).", "r²SCAN displacements of hydrogen in our DFT code, 3 runs (271 atoms): 127 to 160 s each on 16 vCPUs (AMD EPYC)."]}